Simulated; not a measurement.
{"formula": "TlAc2PuO8", "space_group": "P2/m", "property": "refractive index and optical absorption", "method": {"name": "r²SCAN by independent particles, moved to HSE06's gap, without excitons, local fields, phonons or spin–orbit coupling", "program": "dft", "known_error": "We have no test on magnets, and in our tests on 54 other crystals with direct gaps over 1.2 eV, it missed the refractive index measured below the gap by 3% on average."}, "notes": ["In a magnet one shift for all transitions is crude, and those within an ion's own shell, which colour many such crystals, are missing. With Tl and Pu, spin–orbit coupling could lower the edge by anything from almost nothing to about 1.2 eV, and no value from this spectrum is corrected for that. If p, d or f levels of Tl and Pu form a band edge, spin–orbit coupling mixes them, which can brighten a weak or forbidden transition, though not one that parity forbids. r²SCAN misplaces the f levels of Pu, so the transitions from or to them are unreliable.", "Spin–orbit coupling, which is left out, splits a partly filled f shell, and may change the gap and this spectrum markedly.", "The onsets share the error of HSE06's gap. We have no test on such magnets, and in our tests on four magnetic dioxides of actinides HSE06 missed the measured gap by 0.3 eV on average.", "The remaining notes are on the crystal's structure and ground state.", "A partly filled 5f shell has several states in r²SCAN, and a calculation can end in one that is up to 0.1 eV per atom above the lowest, with another gap and another ranking of the magnetic orders.", "r²SCAN puts the filled 5f levels of plutonium too high and the empty ones too low, so the real gap may be much wider than r²SCAN's, as it was by 1.5 to 2 eV in our tests of three dioxides.", "With spin–orbit coupling a gap in r²SCAN is usually too narrow, so it needn't be nearer the real one than the gap without.", "r²SCAN can choose the wrong magnetic order, or give one to a crystal that really has none."], "caution": "The crystal's structure or ground state is in some doubt; see the notes after the results.", "values": {"refractive_index_at_long_wavelengths": 2.22, "electronic_permittivity": 4.92, "refractive_index_at_589_nm": 2.34, "refractive_index_at_589_nm_by_polarisation": {"at 32° from a": 2.19, "along b": 2.36, "at 40° from c": 2.45}, "birefringence_at_long_wavelengths": 0.25, "birefringence_at_589_nm": 0.266, "abbe_number": 12, "onset_of_direct_absorption_at_1_per_μm_eV": 3.06, "onset_above_band_gap_eV": 0.21, "onset_of_direct_absorption_at_10_per_μm_eV": 3.33, "direct_absorption_at_589_nm_per_μm": 0, "efficiency_of_an_ideal_solar_cell_0.5_μm_thick_by_direct_absorption_percent": 3.9}, "structure": {"cell": {"a": 4.371, "b": 8.07, "c": 5.542, "beta": 98.35}, "sites": [["Tl", "1a", 0, 0, 0], ["Ac", "2l", 0.5, 0.2583, 0.5], ["Pu", "1b", 0, 0.5, 0], ["O", "2m", 0.3643, 0, 0.2546], ["O", "2n", 0.3985, 0.5, 0.2112], ["O", "4o", 0.0735, 0.3057, 0.7733]], "relaxed_in": "r²SCAN", "starting_structure": "a calculated one from the Alexandria database"}, "ground_state": {"method": "r²SCAN", "program": "dft", "energy_above_hull_meV_per_atom": 47, "magnetic_order": "antiferromagnetic", "kind_of_order_is_decided_in_this_method": false}, "notes_on_the_results": {"notes": ["Every transition is moved up by 1.24 eV, which makes the least direct gap 2.87 eV, as in HSE06. The band gap in HSE06 is 2.85 eV, and without phonons nothing is absorbed between the two.", "The transition across r²SCAN's least direct gap is forbidden or nearly so: its Kane energy 2|p|²/m is under 0.01 eV. The first transition at that point whose mean Kane energy is 1 eV or more lies 1.93 eV higher.", "The polarisations' onsets lie close together: their spread, from where one reaches 1 per μm to where all do, is 0.07 eV.", "Up to 10 eV, the mean ε₂, smoothed by 0.1 eV, has 5 peaks, of which the lowest in energy and the most prominent are 3.9 at 4.0 eV, 4.6 at 6.1 eV, 4.4 at 6.9 eV and 3.8 at 8.3 eV.", "Sunlight (AM1.5G) offers 2.8 mA/cm² above the band gap of 2.85 eV, of which a film 500 nm thick on a mirror, with no reflection at its front, absorbs 1.7. With only the radiative loss of a perfect absorber with that gap, a film's efficiency would be 3.9%.", "The remaining notes are on the crystal's structure and ground state.", "The ground state's moments on plutonium are the spins alone, without the orbital moments that spin–orbit coupling brings. The real moments on plutonium, and their order, may be quite different, or they may vanish.", "The magnetic order is undecided, since the lowest states are too close to rank with confidence.", "The gap depends on the order: in r²SCAN and on the same k-points, another state, with a net moment of 1.0 μB per formula unit, has a gap that is 0.12 eV narrower."]}, "run_times": {"this_property": ["HSE06 single point with band energies (24 atoms, 10 k-points, bands at 5 k-points, spin-polarised): 8.6 min on 32 vCPUs (Intel Xeon).", "PBEsol+U single point, 2 runs (24 atoms, 12 k-points, spin-polarised): 47 to 57 s each on 4 vCPUs (Intel Xeon).", "PBEsol+U search for the lowest filling of the orbitals (24 atoms, 12 k-points, spin-polarised, light settings): 90 s on 4 vCPUs (Intel Xeon).", "HSE06 single point (24 atoms, 10 k-points, spin-polarised): 7.1 min on 16 vCPUs (Intel Xeon).", "r²SCAN single point with independent-particle optics, 2 runs (24 atoms, 120 k-points, spin-polarised): 89 s (1 k-point for the optics, 108 empty bands) and 39 min (152 empty bands, k·p interpolation between the k-points) on 16 vCPUs (Intel Xeon).", "Together these used 17 vCPU-hours."]}}